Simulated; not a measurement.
{"formula": "SrCaOTe", "space_group": "P4/nmm", "property": "electric field gradients and quadrupole couplings", "method": {"name": "r²SCAN", "program": "dft", "known_error": "In our tests on 74 crystals, 83 quadrupole couplings of various elements lay typically 10% from the measured ones, and within 25% four times in five, though small ones can be far off."}, "notes": ["The gradients are for atoms at rest. Vzz is the tensor's principal value of largest size. A coupling is the size of eQVzz/h, for the isotope's tabulated quadrupole moment Q (Stone, IAEA, INDC(NDS)-0833, 2021).", "Spin–orbit coupling is left out, which can move the gradients at and beside Te. In our tests it moved some heavy elements' by next to nothing, and Bi's in Bi₂Se₃ by over half.", "The remaining notes are on the crystal's structure and ground state.", "The gap in r²SCAN is typically 20 to 30% too narrow, by our tests.", "With spin–orbit coupling a gap in r²SCAN is usually too narrow, so it needn't be nearer the real one than the gap without."], "structure": {"origin_choice": 2, "cell": {"a": 4.604, "c": 9.447}, "sites": [["Sr", "2c", 0.25, 0.25, 0.3251], ["Ca", "2a", 0.75, 0.25, 0], ["O", "2c", 0.25, 0.25, 0.0693], ["Te", "2c", 0.25, 0.25, 0.693]], "relaxed_in": "r²SCAN", "starting_structure": "a calculated one from the Open Quantum Materials Database"}, "values": {"sites": {"Sr": {"Vzz_1e21_V_per_m2": -5.12, "asymmetry": 0.0, "isotope": "87Sr", "quadrupole_coupling_size_MHz": 37.8, "highest_NQR_line_MHz": 6.29}, "Ca": {"Vzz_1e21_V_per_m2": 5.84, "asymmetry": 0.0, "isotope": "43Ca", "quadrupole_coupling_size_MHz": 5.76, "highest_NQR_line_MHz": 1.23}, "O": {"Vzz_1e21_V_per_m2": -1.8, "asymmetry": 0.0, "Vzz_axis": "along c (towards a neighbouring Sr)", "isotope": "17O", "quadrupole_coupling_size_MHz": 1.11, "highest_NQR_line_MHz": 0.334}, "Te": {"Vzz_1e21_V_per_m2": 1.5, "asymmetry": 0.0}}}, "ground_state": {"method": "r²SCAN", "program": "dft", "energy_above_hull_meV_per_atom": 97, "magnetic_order": "none"}, "notes_on_the_results": {"notes": ["By Löwdin's projections, O's p orbital along the axis of Vzz holds 1.72 electrons, and the two across it 1.68 each on average. These counts move charge from anions to cations, so they compare only between sites with like neighbours, and to about 0.03 electron. In our tests an imbalance of under 0.2 electron followed the gradient poorly.", "The remaining notes are on the crystal's structure and ground state.", "The crystal's relaxation began in space group Pbcm with 16 atoms in the primitive cell, and ended within 0.03 Å of the higher symmetry of space group P4/nmm."]}, "run_times": {"this_property": ["r²SCAN single point with electric field gradients (8 atoms, 192 k-points): 9 s on 4 vCPUs (AMD EPYC).", "r²SCAN single point (8 atoms, 192 k-points): 11 s on 4 vCPUs (AMD EPYC).", "Together these used 80 vCPU-seconds."]}}